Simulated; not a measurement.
{"formula": "TmPtGa", "space_group": "Pnma", "property": "orbital make-up of the electronic states", "method": {"name": "r²SCAN, with Löwdin's projections of the states", "program": "our DFT code", "known_error": "In our tests on 61 crystals, our DFT code and VASP agreed within 0.05 eV on a centre and 1 point on a share nine times in ten, but another choice of orbitals often changes a share by 10 to 60% of itself, and typically moves a centre by 0.1 eV, or by 0.3 for an early metal's d and 0.7 for a metal's p."}, "notes": ["Our DFT code projects the states on free atoms' orbitals, made orthogonal by Löwdin's method, and our own script averages over energy, so counts and shares are approximate.", "A shell's centre is the mean energy of the middle 80% of its filled states, over all its element's atoms, and its marks are the means around their 10% and 90% points. Its count includes its share of the bonds, so a formally empty shell has one too.", "Energies are from the Fermi level, and states are counted down to −12 eV, or −17 for Tm 5d, Ga 4s and Ga 4p. A shell may have gaps between its marks, so its centre is a mean and needn't be a level. Weight in a distant band can pull a mark far out, and the centre too.", "Densities of states are of both spins, and are converged to about 5%, except beside narrow peaks and in dips. Those at the Fermi level are averaged over about 0.1 eV, so beside a steep edge they take in its tail.", "The rest of the states lies in shells that aren't named, such as most elements' outer s, or in no orbital, as between the atoms. Most metals' empty p shells aren't projected on, so their neighbours' counts and shares take in part of that weight.", "The d shell of Tm is wide enough to take in part of the neighbours' states, so its weight in the filled states and at the Fermi level can be too high.", "These states are calculated without spin–orbit coupling, which would split Pt 5d.", "The remaining notes are on the crystal's structure and ground state.", "Tm is calculated as trivalent, with its 4f electrons held in the core, so their moment and levels are left out. Its PAW file is pslibrary's, regenerated with an added f projector that was set by agreement with VASP.", "The ground state's values with spin–orbit coupling are our DFT code's without it, plus the changes that VASP finds in r²SCAN, since our DFT code can't add it with our PAW files that hold 4f electrons in the core."], "caution": "The crystal's structure or ground state is in some doubt; see the notes after the results.", "structure": {"cell": {"a": 6.767, "b": 4.378, "c": 7.589}, "sites": [["Tm", "4c", 0.014, 0.25, 0.1995], ["Pt", "4c", 0.2741, 0.25, 0.9023], ["Ga", "4c", 0.1738, 0.25, 0.5755]], "relaxed_in": "r²SCAN", "starting_structure": "a calculated one from the Materials Project"}, "values": {"filled_shells": {"Tm 5d": {"electrons_per_atom": 2.0, "centre_eV": -3.01, "lower_mark_eV": -6.9, "upper_mark_eV": -0.4}, "Pt 5d": {"electrons_per_atom": 8.9, "centre_eV": -3.81, "lower_mark_eV": -5.0, "upper_mark_eV": -2.5}, "Ga 4s": {"electrons_per_atom": 1.2, "centre_eV": -6.96, "lower_mark_eV": -9.0, "upper_mark_eV": -2.0}, "Ga 4p": {"electrons_per_atom": 2.3, "centre_eV": -3.11, "lower_mark_eV": -6.2, "upper_mark_eV": -0.4}}, "states_at_the_fermi_level_per_eV_per_atom": 0.45, "mean_states_per_eV_per_atom_in_ranges_from_the_fermi_level": {"−1.5 to 0 eV": 0.48, "−0.3 to 0 eV": 0.45, "0 to 0.3 eV": 0.48, "0 to 1.5 eV": 0.41}, "shares_at_the_fermi_level_percent": {"Tm 5d": 37, "Ga 4p": 35, "Pt 5d": 14, "Ga 4s": 3, "the rest": 10}, "states_at_the_fermi_level_per_eV_per_atom_of_its_element": {"Tm 5d": 0.5, "Pt 5d": 0.2, "Ga 4s": 0.042, "Ga 4p": 0.47}}, "ground_state": {"method": "r²SCAN", "program": "our DFT code", "energy_above_hull_meV_per_atom": 0, "magnetic_order_without_4f_moments": "none"}, "notes_on_the_results": {"notes": ["Within 1.5 eV of the Fermi level the density of states, per eV and atom and averaged over about 0.1 eV, is highest (0.60) at −0.80 eV. It stays above half of that from −1.48 to +1.43 eV. Within 1.5 eV of the Fermi level it is lowest (0.25) at the upper end of that range.", "The remaining notes are on the crystal's structure and ground state.", "Learned potentials relaxed some other structures of this formula and put them higher, and DFT didn't calculate them, so one may still be lower."]}, "run_times": {"this_property": ["Our DFT code, r²SCAN single point with density of states (12 atoms, 240 k-points, 1,350-point k-mesh for the density of states): 35 s on 16 vCPUs (AMD EPYC)."]}}